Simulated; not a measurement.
{"formula": "ErAuIn", "space_group": "P-62m", "property": "orbital make-up of the electronic states", "method": {"name": "r²SCAN, with Löwdin's projections of the states", "program": "our DFT code", "known_error": "In our tests on 61 crystals, our DFT code and VASP agreed within 0.05 eV on a centre and 1 point on a share nine times in ten, but another choice of orbitals often changes a share by 10 to 60% of itself, and typically moves a centre by 0.1 eV, or by 0.3 for an early metal's d and 0.7 for a metal's p."}, "notes": ["Our DFT code projects the states on free atoms' orbitals, made orthogonal by Löwdin's method, and our own script averages over energy, so counts and shares are approximate.", "A shell's centre is the mean energy of the middle 80% of its filled states, over all its element's atoms, and its marks are the means around their 10% and 90% points. Its count includes its share of the bonds, so a formally empty shell has one too.", "Energies are from the Fermi level, and states are counted down to −12 eV, or −17 for Er 5d, In 5s and In 5p. A shell may have gaps between its marks, so its centre is a mean and needn't be a level. Weight in a distant band can pull a mark far out, and the centre too.", "Densities of states are of both spins, and are converged to about 5%, except beside narrow peaks and in dips. Those at the Fermi level are averaged over about 0.1 eV, so beside a steep edge they take in its tail.", "The rest of the states lies in shells that aren't named, such as most elements' outer s, or in no orbital, as between the atoms. Most metals' empty p shells aren't projected on, so their neighbours' counts and shares take in part of that weight.", "The d shell of Er is wide enough to take in part of the neighbours' states, so its weight in the filled states and at the Fermi level can be too high.", "These states are calculated without spin–orbit coupling, which would split Au 5d and In 5p.", "The remaining notes are on the crystal's structure and ground state.", "Er is calculated as trivalent, with its 4f electrons held in the core, so their moment and levels are left out. Its PAW file is pslibrary's, regenerated with an added f projector that was set by agreement with VASP.", "The ground state's values with spin–orbit coupling are our DFT code's without it, plus the changes that VASP finds in r²SCAN, since our DFT code can't add it with our PAW files that hold 4f electrons in the core."], "caution": "The crystal's structure or ground state is in some doubt; see the notes after the results.", "values": {"filled_shells": {"Er 5d": {"electrons_per_atom": 2.1, "centre_eV": -2.68, "lower_mark_eV": -6.4, "upper_mark_eV": -0.4}, "Au 5d": {"electrons_per_atom": 9.5, "centre_eV": -5.36, "lower_mark_eV": -6.1, "upper_mark_eV": -4.5}, "In 5s": {"electrons_per_atom": 1.2, "centre_eV": -6.16, "lower_mark_eV": -8.6, "upper_mark_eV": -2.3}, "In 5p": {"electrons_per_atom": 2.4, "centre_eV": -2.93, "lower_mark_eV": -6.6, "upper_mark_eV": -0.6}}, "states_at_the_fermi_level_per_eV_per_atom": 0.32, "mean_states_per_eV_per_atom_in_ranges_from_the_fermi_level": {"−1.5 to 0 eV": 0.5, "−0.3 to 0 eV": 0.34, "0 to 0.3 eV": 0.26, "0 to 1.5 eV": 0.49}, "shares_at_the_fermi_level_percent": {"Er 5d": 50, "In 5p": 27, "Au 5d": 6, "In 5s": 2, "the rest": 15}, "states_at_the_fermi_level_per_eV_per_atom_of_its_element": {"Er 5d": 0.47, "Au 5d": 0.054, "In 5s": 0.023, "In 5p": 0.26}}, "structure": {"cell": {"a": 7.702, "c": 3.885}, "sites": [["Er", "3f", 0.4027, 0, 0], ["Au", "1a", 0, 0, 0], ["Au", "2d", "1/3", "2/3", 0.5], ["In", "3g", 0.7365, 0, 0.5]], "relaxed_in": "r²SCAN", "starting_structure": "a measured one from the Crystallography Open Database"}, "ground_state": {"method": "r²SCAN", "program": "our DFT code", "energy_above_hull_meV_per_atom": 0, "magnetic_order_without_4f_moments": "none"}, "notes_on_the_results": {"notes": ["Within 1.5 eV of the Fermi level the density of states, per eV and atom and averaged over about 0.1 eV, is highest (0.80) at +1.30 eV. Within 1.5 eV of the Fermi level it is lowest (0.21) at +0.35 eV.", "The remaining notes are on the crystal's structure and ground state.", "Learned potentials relaxed some other structures of this formula and put them higher, and DFT didn't calculate them, so one may still be lower."]}, "run_times": {"this_property": ["Our DFT code, r²SCAN single point with density of states (9 atoms, 324 k-points, 1,700-point k-mesh for the density of states): 29 s on 16 vCPUs (AMD EPYC)."]}}